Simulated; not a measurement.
{"formula": "Ti4Ni3Ru", "space_group": "P4/mmm", "property": "magnetic ground state among collinear orders", "method": {"name": "r²SCAN", "program": "dft", "known_error": "On metals of V to Ni other than oxides and halides in our tests, it told rightly whether a magnet has a net moment or is an antiferromagnet in 82 of 96, made strong magnets' net moments 14% too large on average, and gave moments to 13 of 22 that have no magnetic order. Its competing phases and elements may have used any of our builds. Put on one zero, their energies agreed within 0.13 meV per atom in nine of ten, but about one magnetic run in fifty ended in another state."}, "notes": ["The moments are spins alone, and a site's is that within a sphere whose radius is about 0.4 of its atom's shortest bond.", "A label such as Ni1 counts that element's sites, in the structure's order.", "Plain r²SCAN's moments in the antiferromagnetic metals that we tested were about right where the measured ones are large, but 1 to 2 μB too high where those are about 2 μB or less. Plain r²SCAN also gives moments, small or large, to many metals that have no magnetic order."], "caution": "Some of these results are doubtful; see the notes after them.", "structure": {"cell": {"a": 4.307, "c": 5.902}, "sites": [["Ti", "4i", 0, 0.5, 0.2463], ["Ni", "1a", 0, 0, 0], ["Ni", "1b", 0, 0, 0.5], ["Ni", "1c", 0.5, 0.5, 0], ["Ru", "1d", 0.5, 0.5, 0.5]], "relaxed_in": "r²SCAN", "starting_structure": "a calculated one from the Alexandria database"}, "values": {"magnetic_order": "antiferromagnetic", "kind_of_order_is_decided_in_this_method": true, "net_moment_μB_per_formula_unit": 0.0, "site_moments_μB": {"Ni1": [0.63, -0.63], "Ni3": [0.61, -0.61]}, "list_of_orders": [{"order": "the ground state's order (spins opposed in all of the Ni1–Ni3 pairs at 3.05 Å and all of the Ni1–Ni1 pairs at 5.89 Å)", "energy_meV_per_magnetic_atom": -17.9}, {"order": "spins opposed in all of the Ni1–Ni3 pairs at 3.05 Å and none of the Ni1–Ni1 pairs at 5.89 Å", "energy_meV_per_magnetic_atom": 0}, {"order": "spins opposed in half of the Ni1–Ni3 pairs at 3.05 Å and all of the Ni1–Ni1 pairs at 5.89 Å", "energy_meV_per_magnetic_atom": 5.5}, {"order": "spins opposed in all of the Ni1–Ni2 pairs at 2.94 Å and none of the Ni1–Ni1 pairs at 5.89 Å (0.2 to 0.5 μB on only 2/3 of the Ni)", "energy_meV_per_magnetic_atom": 6.3}]}, "ground_state": {"method": "r²SCAN", "program": "dft", "energy_above_hull_meV_per_atom": 68}, "notes_on_the_results": {"notes": ["By their coarse meshes of k-points, the list's energies can be several meV off.", "Spins are opposed in all of the Ni1–Ni3 pairs at 3.05 Å and in none of the Ni1–Ni1 pairs at 4.31 Å.", "This is the lowest state found from 11 collinear starts. The list's distances and energies, per magnetic atom, are from rougher runs with fewer k-points, on the structure relaxed from parallel spins. With the two compared states relaxed and with the full k-points, this state lies 17.4 meV per magnetic atom below the state that parallel spins led to. Some spins of a parallel start turned over by themselves, so there is no relaxed parallel state to compare with. The list leaves out the state without moments, which lies at +12.4. The atoms that count as magnetic here are 2/3 of the Ni."]}}